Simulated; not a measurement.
{"title": "A matched pair for the selective deposition of Mo: MoCl₅, with no inhibitor, on O-covered Mo and on SiO₂", "precursor": "MoCl₅ [molybdenum pentachloride]", "co-reactant": "H₂ [hydrogen]", "series": ["Selective deposition: MoCl₅ [molybdenum pentachloride], with no inhibitor, on two surfaces. The first is each member in turn, and the second is amorphous SiO₂ with 4.1 OH per nm²", "Selective deposition: each precursor, with no inhibitor, on two surfaces. The first is Mo(110), with half a layer of O in threefold hollows (2×1), and the second is amorphous SiO₂ with 4.1 OH per nm²"], "method": "Plane-wave PAW DFT, on periodic slabs. Learned potentials quenched any glass and proposed the poses and paths, and r²SCAN+rVV10 refined the lowest, so it gives the structures, bond lengths and charges. The other functionals' energies are single points on those structures, with hybrids only where the slab has a gap. A lower pose or path may exist, and only a few sorts of first reaction were searched.", "known_errors": "Such calculations failed our test of whether they predict a measured selectivity. A kinetic rule, which we fixed beforehand, turned their energies into a call of growth on one surface, on the other, or with no selectivity. It was right for 22 of 50 published cases (44%), where always saying “no selectivity” is right for 25. Of the 25 selective cases it got 6 and had 3 backwards, and it called 9 of the other 25 selective. Where all the functionals agreed it was right for 19 of 38. On 24 further cases it got 11, as does that same guess. This tests the slabs, the energies and that rule together, and says nothing of any one energy's accuracy. The simpler comparisons of rates that are given here weren't tested themselves, and neither they nor the methods' agreement should be read as a forecast of whether or where a film grows. Each surface is one small, ideal patch, which is taken to stay as it is. A rate is that of the most reactive site that was found, however scarce, so a face with few such sites can seem as reactive as one with many. Steps, grain boundaries, dirt, later reactions, the precursor's decomposition in the gas and the growth of nuclei are left out, so a ratio of first steps' rates isn't a film's selectivity. This method's transition states missed our check against measurements: r²SCAN+rVV10 put 18 of 19, mostly of small molecules on silicon and metals, lower against the gas than experiments do, and was off by 0.38 eV on average (76% of their mean size, or 3.7 decades in a rate at 250 °C), and rev-vdW-DF2 by 0.30 eV (59%). A second check judged r²SCAN+rVV10's mean errors by pass marks that we fixed beforehand. Its measurements are mostly of small molecules, and its desorptions mostly of weakly bound ones, near 200 K. The 55 free-energy barriers to desorption from metals were 22% off, mostly too high, which passes, but is no better than guessing one value for all (rev-vdW-DF2 was 30% off, mostly too low, and misses). Without Au and Ag r²SCAN+rVV10's error is 32%, which would miss. The 31 on bare oxides and graphite were 18% off, which passes (rev-vdW-DF2 was 29% off, and misses). The 20 prefactors of desorption were 1.5 decades off, mostly too high, which only just passes, but is no better than guessing one value for all. The 16 free-energy barriers to a first reaction on metals were 26% off, mostly too low, which misses (rev-vdW-DF2 was 26% off, mostly too low, and misses). The 14 free-energy barriers to a layer's decomposition on metals were 51% off, mostly too high, which misses, and is no better than guessing one value for all (rev-vdW-DF2 was 50% off, and misses). The worst was four times too high, in a perfect layer that left its fragments no free site, and 3 more layers gave no value. The 10 chances that a precursor reacts at a collision were 4.2 decades off, too high in 8, which misses, and is no better than guessing one value for all (rev-vdW-DF2 was 4.0 decades off, too high in 8, and misses). About half of those references are our estimates from the dose that saturates a face, whereas the calculation is for its best site. The 12 chances that H₂ or CH₄ reacts at a collision with a metal were 1.6 decades off, too high in 12, which passes (rev-vdW-DF2 was 1.0 decades off, too high in 10, and passes). The 43 full layers' densities were 27% off, which misses. On metals the outcome was right for 42 of 43 molecules that react on heating, and 18 of 27 that leave whole, which misses. Another 5 of its slowest cases hadn't ended. No rate was checked for a precursor of Mo, Ru or Hf, on a native oxide, or for any precursor on a layer. The SiO₂ slab isn't in its lowest form. The values here count from the slab as it was prepared, unless they say otherwise.", "definitions": "Energies are electronic ones, in eV, with no zero-point term. A binding energy, a top and a reaction energy count from the surface and the molecule apart, and are negative where they lie lower. A reaction's top is its highest saddle, or what stands in for one, and its products may lie higher still. Its barrier is that top above the whole molecule's bound state, as it's given. No barrier was searched between that state and the gas or a path's start, so the desorption barrier is taken as the binding's size. A reaction's values are those of the site where its path was followed, and its product may lie lower at another. A table of the fastest reaction's rates takes each method's own fastest at each temperature. A star marks what is bound to the surface, and ·H a molecule or ligand that has taken up a hydrogen.", "rates": {"about": "Rates are by transition-state theory, from each named method's energies on r²SCAN+rVV10's structures, with a value for each temperature. The spread is the range of the methods' logarithms. rev-vdW-DF2 and optB88-vdW are close kin, so their agreement shows little. Gases are ideal, with their translation, rigid rotation, symmetry number and spin. Calculated vibrations are r²SCAN+rVV10's harmonic ones, of the whole molecule and of the surface's light atoms that it engages. A small imaginary one counts as real, and any under 50 cm⁻¹ is raised to that. Estimated vibrations come from a rule of ours, which turns a gas's rigid motions into soft vibrations and is fitted to calculated ones, so their prefactors are only typical ones. On 919 calculated states, most of them outside that fit, it misses the free energy's thermal part by 12% on average (about 13-fold in a rate at 280 °C), and by far more with bulky ligands, so it's shifted to match a like calculated state where there is one. Where H₂ meets a precursor's fragment, the estimate for a top or an added product is instead the median of the like calculated ones, which misses those by 7% on average. Every site is taken to cover 0.2 nm², to match the calculated one, to ignore its neighbours and to trap each molecule that strikes it while it's empty. Desorption follows from that by detailed balance. “At once” marks a constant over kT/h, about 10¹³ s⁻¹, where this theory fails and no spread is given. A reaction's rate is how fast an unreacted site is converted for good, if that were its only reaction. A product can fall back until its by-product leaves, or until a further step uses it up, which is assumed to take a second. Only the time that a site spends unreacted is counted, so a rate can exceed that step's. A reaction with no barrier, whose product lies below the bound molecule, is taken straight from the gas, with no wait as that molecule, so its rate is an upper limit. An H atom that splits off an arriving molecule on a metal is assumed not to return. The rate includes the wait for a molecule, so it can't exceed the collisions, and methods that all reach that limit may still differ on the barrier. Tunnelling, other conformers and a weakly bound molecule's free gliding are left out, so the spread isn't the whole error. These are single steps on an ideal face, and not rates of growth.", "celsius": [250, 400, 550], "pressures_Pa": {"precursor": 10, "co-reactant": 100}}, "surfaces": {"O-covered Mo": {"is": "Mo(110), with half a layer of O in threefold hollows (2×1)", "note": "The pattern of O is borrowed from W(110).", "work_function_eV": {"r²SCAN+rVV10": 5.17}}, "SiO₂": {"is": "amorphous SiO₂ with 4.1 OH per nm²", "note": "This is one patch of 1.5 nm² of one glass, whose sites differ from each other and from other patches'. It has strained small rings, and hollows about 5 Å deep.", "slab's_band_edges_from_the_vacuum_eV": {"r²SCAN+rVV10": {"highest_filled": -8.15, "lowest_empty": -1.93}, "HSE06-D3(BJ)": {"highest_filled": -9.09, "lowest_empty": -1.75}}}}, "precursor_on_the_clean_surfaces": {"O-covered Mo": {"cell": "1.12 nm², 72 atoms before the gas, 3×3 k-points and 540 eV", "doubts": ["Some of these results are doubtful; see the notes after them."], "whole_molecule": {"held_by": "1 bond between its Mo and the face's O and 5 bonds between its Cl and the face's Mo", "shortest_distances_Å": {"its Mo to the face's O": 1.98, "its Cl to the face's Mo": 2.51}, "its_most_stretched_bond": "Mo–Cl, by 26%", "bader_charge_of_the_bound_molecule_e": -0.74, "binding_energy_eV": {"r²SCAN+rVV10": -3.36, "rev-vdW-DF2": -2.67, "optB88-vdW": -2.77, "spread": "0.69 eV (21%)"}, "vibrations": "calculated", "desorption": {"log10_prefactor_per_second_at_400_C": 17.4, "log10_rate_constant_per_second": {"r²SCAN+rVV10": [-13.5, -6.6, -2.2], "rev-vdW-DF2": [-6.9, -1.5, 2.0], "optB88-vdW": [-7.9, -2.2, 1.4], "spread": [6.6, 5.1, 4.2]}}}, "fastest_reaction_by_r²SCAN+rVV10_at_400_C": {"equation": "MoCl₅ → MoCl₄* + Cl*", "doubts": ["Some of these results are doubtful; see the notes after them."], "sort": "scission of its Mo–Cl bond", "bader_charge_of_the_gas's_atoms_at_its_end_e": -0.71, "reaction_energy_eV": {"r²SCAN+rVV10": -4.37, "rev-vdW-DF2": -3.62, "optB88-vdW": -3.72, "spread": "0.75 eV (17%)"}, "vibrations": "calculated", "notes_on_the_results": {"doubts": ["No barrier was found on the path to its product, so its rate is an upper limit.", "Its path starts from a shallow minimum 0.86 eV above the bound molecule in r²SCAN+rVV10, so a molecule that has settled needs at least that much."]}}, "log10_rate_of_the_fastest_reaction_per_site_per_second": {"r²SCAN+rVV10": [4.1, 4.1, 4.0], "rev-vdW-DF2": [4.1, 4.1, 4.0], "optB88-vdW": [4.1, 4.1, 4.0], "spread": [0.0, 0.0, 0.0]}, "notes_on_the_results": {"doubts": ["The face has rearranged under the bound molecule, in that 2 of its Mo–O bonds parted. The binding includes that, and no barrier to it was searched for.", "The bound molecule has a bond far longer than in the gas (Mo–Cl, by 26%), so it's only loosely called whole."]}}, "SiO₂": {"cell": "1.45 nm², 101 atoms before the gas, 1×1 k-points and 540 eV", "whole_molecule": {"held_by": "1 bond between its Mo and the face's O and 1 hydrogen bond between its Cl and the face's H", "shortest_distances_Å": {"its Mo to the face's O": 2.28, "its Cl to the face's H": 2.11}, "bader_charge_of_the_bound_molecule_e": -0.04, "binding_energy_eV": {"r²SCAN+rVV10": -1.08, "rev-vdW-DF2": -0.9, "optB88-vdW": -1.18, "HSE06-D3(BJ)": -1.15, "spread": "0.28 eV (26%)"}, "vibrations": "calculated", "desorption": {"log10_prefactor_per_second_at_400_C": 17.6, "log10_rate_constant_per_second": {"r²SCAN+rVV10": [8.3, 10.4, 11.7], "rev-vdW-DF2": [10.0, 11.7, 12.8], "optB88-vdW": [7.4, 9.7, 11.1], "HSE06-D3(BJ)": [7.6, 9.9, 11.3], "spread": [2.6, 2.0, 1.7]}}}, "fastest_reaction_by_r²SCAN+rVV10_at_400_C": {"equation": "O–H* + MoCl₅ → O–MoCl₄* + HCl", "doubts": ["Some of these results are doubtful; see the notes after them."], "sort": "exchange of its Cl with the face's O–H", "lengths_at_its_top_Å": {"O–H, parting": 1.83, "H–Cl, forming": 1.31, "Mo–O, forming": 1.96}, "barrier_eV": {"r²SCAN+rVV10": 0.66, "rev-vdW-DF2": 0.6, "optB88-vdW": 0.56, "HSE06-D3(BJ)": 0.64, "spread": "0.10 eV (15%)"}, "reaction_energy_with_the_by_product_in_the_gas_eV": {"r²SCAN+rVV10": -0.2, "rev-vdW-DF2": -0.15, "optB88-vdW": -0.4, "HSE06-D3(BJ)": -0.35, "spread": "0.25 eV (125%)"}, "the_same_with_the_product_settled_to_a_lower_form_which_the_rates_do_not_use_eV": {"r²SCAN+rVV10": -0.67, "rev-vdW-DF2": -0.5, "optB88-vdW": -0.65, "HSE06-D3(BJ)": -0.72, "spread": "0.22 eV (33%)"}, "desorption_barrier_of_the_by_product_eV": {"r²SCAN+rVV10": 0.34, "rev-vdW-DF2": 0.31, "optB88-vdW": 0.4, "HSE06-D3(BJ)": 0.37, "spread": "0.09 eV (26%)"}, "vibrations": "calculated", "log10_prefactor_per_second_at_400_C": 13.3, "notes_on_the_results": {"doubts": ["Another proposed path, which might be lower, came to nothing in DFT."]}}, "log10_rate_of_the_fastest_reaction_per_site_per_second": {"r²SCAN+rVV10": [3.1, 2.3, 1.8], "rev-vdW-DF2": [2.2, 1.6, 1.2], "optB88-vdW": [4.1, 3.7, 3.1], "HSE06-D3(BJ)": [3.8, 3.0, 2.4], "spread": [1.9, 2.1, 1.9]}, "other_reactions": [{"equation": "MoCl₅ → MoCl₄* + Cl*", "no_result": "DFT followed it, but its top, its product or its rate was unsound, so its values are left out. As calculated it wasn't clearly faster than those that are given, though it might be."}]}}, "co_reactant_on_the_clean_surface": {"O-covered Mo": {"cell": "1.12 nm², 72 atoms before the gas, 3×3 k-points and 540 eV", "whole_molecule": {"held_by": "2 bonds between its H and the face's Mo", "shortest_distances_Å": {"its H to the face's Mo": 1.92}, "its_most_stretched_bond": "H–H, by 14%", "bader_charge_of_the_bound_molecule_e": -0.11, "binding_energy_eV": {"r²SCAN+rVV10": -0.11, "rev-vdW-DF2": -0.03, "optB88-vdW": 0.02, "spread": "0.13 eV (118%)"}, "vibrations": "calculated", "desorption": {"log10_rate_constant_per_second": {"r²SCAN+rVV10": ["at once", "at once", "at once"], "rev-vdW-DF2": ["at once", "at once", "at once"], "optB88-vdW": ["at once", "at once", "at once"]}}}, "fastest_reaction_by_r²SCAN+rVV10_at_400_C": {"equation": "H₂ → H* + H*, on the face's metal atoms", "doubts": ["Some of these results are doubtful; see the notes after them."], "sort": "scission of its H–H bond on the face's metal atoms", "lengths_at_its_top_Å": {"H–H, parting": 1.01}, "bader_charge_of_the_gas's_atoms_at_its_end_e": -0.85, "barrier_eV": {"r²SCAN+rVV10": 0.01, "rev-vdW-DF2": 0.04, "optB88-vdW": 0.07, "spread": "0.06 eV"}, "top_eV": {"r²SCAN+rVV10": -0.1, "rev-vdW-DF2": 0.01, "optB88-vdW": 0.09, "spread": "0.19 eV (190%)"}, "reaction_energy_eV": {"r²SCAN+rVV10": -0.94, "rev-vdW-DF2": -0.77, "optB88-vdW": -0.67, "spread": "0.27 eV (29%)"}, "vibrations": "calculated", "notes_on_the_results": {"doubts": ["By r²SCAN+rVV10 at 400 °C its H could return within a second, so its rate holds only if that H is carried off."]}}, "log10_rate_of_the_fastest_reaction_per_site_per_second": {"r²SCAN+rVV10": [4.7, 4.5, 4.4], "rev-vdW-DF2": [3.7, 3.7, 3.7], "optB88-vdW": [2.9, 3.1, 3.2], "spread": [1.8, 1.4, 1.2]}, "other_reactions": [{"equation": "H₂ → H* + H*, with one H going to the face's O", "r²SCAN+rVV10": {"top_eV": 0.58, "reaction_energy_eV": -0.32}, "notes_on_the_results": {"doubts": ["At 400 °C its product mostly falls back."]}}]}}, "comparison": {"about": "These are calculated steps on ideal slabs, and no forecast of whether or where a film grows, even where the methods agree. A rule that we built on such steps called 22 of 50 published cases of selective deposition rightly (44%), where always saying “no selectivity” gets 25. What follows comes from the same states as the rates above. The precursor's uptake is how often an empty site gains it for at least a second. Where the bound molecule stays that long, every collision is assumed to count, less any that a calculated saddle before that state turns back. Otherwise it's the collisions times the chance of its likeliest reaction that leaves its central atom there. It has a range where a product can fall back or carry that atom off, or where the whole molecule, if it ignored its neighbours, would fill most sites but leaves within a second, as the further step that uses that state up takes a second or no time. Where r²SCAN+rVV10 has a by-product leave within that second, its calculated exit is the further step, and gives no range.", "log10_of_the_precursor's_uptake_on_O-covered Mo_over_that_on_SiO₂": {"r²SCAN+rVV10": [1.0, 1.8, 2.2], "rev-vdW-DF2": [2.0, 2.5, 2.8], "optB88-vdW": [0.0, 0.4, 1.0], "spread": [2.0, 2.1, 1.8]}, "at_400_C": "By r²SCAN+rVV10, on O-covered Mo the precursor binds by 3.4 eV and stays, and is assumed to be taken up at every collision, which is an upper limit, as any barrier on its way in is left out. On O-covered Mo its bound state already has a bond far longer than in the gas, and so is partly reacted. On O-covered Mo the face has to rearrange to reach its bound state. On SiO₂ the precursor is taken up by reacting (O–H* + MoCl₅ → O–MoCl₄* + HCl), at about 10^2 s⁻¹. On SiO₂ that reaction may have an easier way than the one that is given, so the rate may be too low. Its calculated uptake is at least tenfold faster on O-covered Mo by r²SCAN+rVV10 and rev-vdW-DF2, but within tenfold on the two by optB88-vdW. It's over 1 s⁻¹ on both by all 3 methods."}, "run_times": {"about": "Measured hours of all the calculations that this pair draws on, most of which other records share. A card is a GPU.", "programs": ["dft", "dft", "PET-MAD-S 1.6.0", "simple-dftd3 1.7"], "r²SCAN+rVV10": {"core_hours": 1258.46}, "rev-vdW-DF2": {"core_hours": 48.96}, "optB88-vdW": {"core_hours": 39.94}, "HSE06-D3(BJ)": {"core_hours": 6.76, "card_hours": 0.06}, "ωB97M-V": {"core_hours": 2.57}, "searches, and other runs": {"core_hours": 91.89, "card_hours": 0.06}}}